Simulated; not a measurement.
{"formula": "Rb3Cr(OH)6", "space_group": "R-3c", "property": "a calculation that gave no result", "of": {"calculation": "magnetocrystalline anisotropy", "settings": {"functional": "r2SCAN", "self-consistent": false}}, "method": {"name": "magnetocrystalline anisotropy, for the crystal as relaxed in r²SCAN+U (U = 1 eV on Cr)", "program": "dft"}, "notes": ["The remaining notes are on the crystal's structure and ground state.", "In our tests on oxides, the gap in r²SCAN with a U missed measured ones by 0.5 eV on average, and was about as often too wide as too narrow.", "r²SCAN+U can choose the wrong magnetic order, or give one to a crystal that really has none."], "caution": "The crystal's structure or ground state is in some doubt; see the notes after the results.", "structure": {"cell": {"a": 11.123, "c": 11.375}, "sites": [["Rb", "18e", 0.3731, 0, 0.25], ["Cr", "6b", 0, 0, 0], ["O", "36f", 0.0087, 0.1506, 0.3948], ["H", "36f", 0.0552, 0.1447, 0.3255]], "relaxed_in": "r²SCAN+U (U = 1 eV on Cr)", "starting_structure": "a calculated one from the Materials Project"}, "ground_state": {"method": "r²SCAN+U", "program": "dft", "energy_above_hull_meV_per_atom": 0, "magnetic_order": "antiferromagnetic"}, "notes_on_the_results": {"notes": ["The anisotropy is not settled, since the spins' response to spin–orbit coupling comes out unstable in second variation. Self-consistent runs, which don't need that response, weren't made. An unstable response may be the method's fault, or the calculated collinear order may be no minimum.", "The remaining notes are on the crystal's structure and ground state.", "Learned potentials relaxed some other structures of this formula and put them higher, and DFT didn't calculate them, so one may still be lower."]}, "run_times": {"this_calculation": ["r²SCAN single point with force-theorem magnetic anisotropy, stopped by an error, 3 runs (32 atoms, 3×3×3 k-mesh, spin-polarised): 29 to 38 s each on 16 vCPUs (AMD EPYC), summing to 96 s.", "r²SCAN single point (32 atoms, 3×3×3 k-mesh, spin-polarised): 9 s on 16 vCPUs (AMD EPYC).", "pymatgen, Ewald sums of magnetic dipoles: 1 s on 4 vCPUs (Intel Xeon).", "Together these used 28 vCPU-minutes."]}}